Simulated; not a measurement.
{"formula": "Sc3VC3", "space_group": "Cmcm", "property": "magnetic ground state among collinear orders", "method": {"name": "r²SCAN", "program": "dft", "known_error": "On metals of V to Ni other than oxides and halides in our tests, it told rightly whether a magnet has a net moment or is an antiferromagnet in 82 of 96, made strong magnets' net moments 14% too large on average, and gave moments to 13 of 22 that have no magnetic order. Its competing phases and elements may have used any of our builds. Put on one zero, their energies agreed within 0.13 meV per atom in nine of ten, but about one magnetic run in fifty ended in another state."}, "notes": ["The moments are spins alone, and a site's is that within a sphere whose radius is about 0.4 of its atom's shortest bond.", "A label such as Sc2 counts that element's sites, in the structure's order.", "Plain r²SCAN's moments in the antiferromagnetic metals that we tested were about right where the measured ones are large, but 1 to 2 μB too high where those are about 2 μB or less. Plain r²SCAN also gives moments, small or large, to many metals that have no magnetic order."], "caution": "Some of these results are doubtful; see the notes after them.", "structure": {"cell": {"a": 8.481, "b": 9.69, "c": 4.696}, "sites": [["Sc", "4c", 0, 0.1108, 0.25], ["Sc", "8g", 0.2287, 0.3808, 0.25], ["V", "4c", 0, 0.682, 0.25], ["C", "4c", 0, 0.8748, 0.25], ["C", "8g", 0.2157, 0.621, 0.25]], "relaxed_in": "r²SCAN", "starting_structure": "a calculated one from the Alexandria database"}, "values": {"magnetic_order": "antiferromagnetic", "kind_of_order_is_decided_in_this_method": false, "net_moment_μB_per_formula_unit": 0.0, "site_moments_μB": {"Sc2": [0.03, -0.03], "V": [0.33, -0.33]}, "list_of_orders": [{"order": "the ground state's order (spins opposed in none of the V–V pairs at 4.24 Å and all at 5.02 Å)", "energy_meV_per_magnetic_atom": -3.1}, {"order": "spins opposed in none of the V–V pairs at 4.24 Å and half at 5.02 Å", "energy_meV_per_magnetic_atom": -1.4}, {"order": "spins opposed in all of the V–V pairs at 4.24 Å and all at 5.02 Å", "energy_meV_per_magnetic_atom": -1.0}, {"order": "spins opposed in all of the V–V pairs at 4.24 Å and half at 5.02 Å", "energy_meV_per_magnetic_atom": -0.2}, {"order": "parallel spins on V", "energy_meV_per_magnetic_atom": 0}]}, "ground_state": {"method": "r²SCAN", "program": "dft", "energy_above_hull_meV_per_atom": 63}, "notes_on_the_results": {"notes": ["By their coarse meshes of k-points, the list's energies can be several meV off.", "The magnetic order is undecided, since the lowest states are too close to rank with confidence. The values are for one of them. Spins are parallel out to 4.70 Å, and opposed in all of the V–V pairs at 5.02 Å and in all at 6.44 Å. The spins form alternating (100) layers, 4.2 Å apart.", "This is the lowest state found from ten collinear starts. The list's distances and energies, per V, are from rougher runs with fewer k-points, on the structure relaxed from parallel spins. With the full k-points, and relaxed only where that promised a gain, this state lies 2.8 meV per V below the state whose large V spins are parallel. Relaxing this order promised next to no gain, so its structure is the one to which the parallel start relaxed. The list leaves out further states, from +1.1 up."]}}